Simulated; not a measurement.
{"formula": "Al2VS4", "space_group": "C2/m", "property": "magnetic ground state among collinear orders", "method": {"name": "r²SCAN", "program": "dft", "known_error": "On insulators without a U in our tests, it told rightly whether a magnet has a net moment or is an antiferromagnet in 124 of 135, missed measured ordered moments by 0.4 μB on average, and gave an order to 9 of 22 that really have none. Its competing phases and elements may have used any of our builds. Put on one zero, their energies agreed within 0.13 meV per atom in nine of ten, but about one magnetic run in fifty ended in another state."}, "notes": ["The moments are spins alone, and a site's is that within a sphere whose radius is about 0.4 of its atom's shortest bond."], "caution": "Some of these results are doubtful; see the notes after them.", "structure": {"cell": {"a": 12.781, "b": 3.494, "c": 6.019, "beta": 116.02}, "sites": [["Al", "4i", 0.2664, 0, 0.2846], ["V", "2a", 0, 0, 0], ["S", "4i", 0.1273, 0, 0.4543], ["S", "4i", 0.3604, 0, 0.0177]], "relaxed_in": "r²SCAN", "starting_structure": "a calculated one from the Alexandria database"}, "values": {"magnetic_order": "antiferromagnetic", "kind_of_order_is_decided_in_this_method": true, "net_moment_μB_per_formula_unit": 0.0, "site_moments_μB": {"V": [2.31, -2.31]}, "list_of_orders": [{"order": "the ground state's order (spins opposed in all of the V–V pairs at 3.53 Å, none at 6.00 Å and half at 6.62 Å)", "energy_meV_per_magnetic_atom": -100}, {"order": "spins opposed in all of the V–V pairs at 3.53 Å, half at 6.00 Å and half at 6.62 Å", "energy_meV_per_magnetic_atom": -98}, {"order": "spins opposed in all of the V–V pairs at 3.53 Å, all at 6.00 Å and half at 6.62 Å", "energy_meV_per_magnetic_atom": -95}, {"order": "spins opposed in half of the V–V pairs at 3.53 Å, none at 6.00 Å and 1/4 at 6.62 Å", "energy_meV_per_magnetic_atom": -58}, {"order": "parallel spins", "energy_meV_per_magnetic_atom": 0}]}, "ground_state": {"method": "r²SCAN", "program": "dft", "energy_above_hull_meV_per_atom": 20}, "notes_on_the_results": {"notes": ["By their coarse meshes of k-points, the list's energies can be several meV off.", "Spins are opposed in all of the V–V pairs at 3.49 Å. The spins form alternating (110) layers, 3.3 Å apart.", "This is the lowest state found from nine collinear starts. The list's distances and energies, per V, are from rougher runs with fewer k-points, on the structure relaxed from parallel spins. With the two compared states relaxed and with the full k-points, this state lies 106 meV per V below parallel spins. The list leaves out further states, from −12.3 up.", "Without a U, the gap in r²SCAN of a compound with moments on an open d shell can be several times too narrow."]}}